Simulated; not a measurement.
{"formula": "SnGe4Te5", "space_group": "Immm", "property": "surface energy and work function", "of": {"face": "(0 1 0)", "termination": "SnGe4Te5, with SnGe4Te5 at 3.01 Å beneath it as cut"}, "method": {"name": "r²SCAN+rVV10 on a slab", "program": "dft", "known_error": "In our r²SCAN tests, work functions were 0.2 eV too low on average and up to 0.7 (37 faces of 16 crystals), and five elements' mean surface energies within 21% of measurement; compounds' are untested."}, "notes": ["The surface stress is rough: in our test on one face of a metal, it went from 0.8 to 1.9 N/m with the mesh and the thickness.", "The cut breaks 8.8 Ge–Te (3.01 Å) and 2.2 Sn–Te (3.01 Å) bonds per nm², for the two new faces together.", "The slab is bare and stoichiometric. A learned potential (PET-OMat) chose its cut and starting positions, from which r²SCAN+rVV10 relaxed it, with its middle held. A reconstruction may have been missed, and no other thickness was tried.", "The values leave out spin–orbit coupling."], "caution": "Some of these results are doubtful; see the notes after them.", "structure": {"cell": {"a": 4.251, "b": 6.021, "c": 21.315}, "sites": [["Sn", "2a", 0, 0, 0], ["Ge", "4i", 0, 0, 0.2018], ["Ge", "4i", 0, 0, 0.3983], ["Te", "2d", 0.5, 0, 0.5], ["Te", "4j", 0.5, 0, 0.1064], ["Te", "4j", 0.5, 0, 0.3014]], "relaxed_in": "r²SCAN+rVV10", "starting_structure": "a calculated one from the Alexandria database", "slab": {"atoms": 40, "thickness_A": 12.0, "surface_cell": {"a": 4.25, "b": 21.32, "gamma": 90.0}}}, "values": {"surface_energy_J_per_m2": 0.35, "work_function_eV": null, "tensile_surface_stress_averaged_over_directions_N_per_m": -0.1, "outer_atoms_move_out_from_slab_middle_A": {"Sn": -0.06, "Ge": -0.26, "Te": {"least": -0.14, "greatest": 0.03}}}, "ground_state": {"method": "r²SCAN+rVV10", "program": "dft", "energy_above_hull_meV_per_atom": 51, "magnetic_order": "none"}, "notes_on_the_results": {"notes": ["The crystal has next to no gap, but the slab has one of 0.37 eV, and its Fermi level is taken at the middle of that. So its levels are unreliable, and aren't given as values.", "Relaxed in a learned potential, the crystal itself gains a little by distorting, which may have lowered this surface energy by up to 0.02 J/m².", "The atoms of so soft a crystal can stay where the learned potential left them, with forces under the limit, so the outer atoms' moves are unsure.", "The remaining notes are on the crystal's structure and ground state.", "The ground state's bands, in r²SCAN+rVV10, touch or overlap only slightly, and that functional can close a real gap."]}, "run_times": {"this_property": ["The learned potential PET-OMat, first guess at the structure, which DFT may not use (10 atoms): 12 s on 4 vCPUs (AMD EPYC).", "The learned potential PET-OMat, screening and relaxations of candidate slabs, 3 runs (at most 128 atoms): from 33 s (1 face) to 4.3 min (14 faces) on 16 vCPUs (AMD EPYC), summing to 5.9 min.", "r²SCAN+rVV10 relaxation in a fixed cell, 3 runs (cell with vacuum, 4 steps): from 46 s (20 atoms, 30 k-points) to 61 s (40 atoms, 18 k-points) on 16 vCPUs (Intel Xeon), summing to 2.8 min.", "r²SCAN+rVV10 single point, 6 runs: from 43 s (20 atoms, 63 k-points, cell with vacuum) to 2.9 min (20 atoms, 441 k-points) on 16 vCPUs, summing to 8.2 min.", "r²SCAN+rVV10 single point with band energies, 3 runs (cell with vacuum): from 68 s (20 atoms, 63 k-points, bands at 16 k-points) to 95 s (40 atoms, 39 k-points, bands at 15 k-points) on 16 vCPUs (Intel Xeon), summing to 4.3 min.", "Together these used 5.7 vCPU-hours.", "These runs were for 3 cuts of its faces together."]}}